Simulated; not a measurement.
{"formula": "Pd2In2O7", "space_group": "Fd-3m", "property": "lattice thermal conductivity", "of": {"temperature_K": 300}, "method": {"name": "the phonons' Boltzmann equation with three-phonon, four-phonon and isotope scattering, and wave-like tunnelling between branches, on forces from r²SCAN", "program": "The DFT code, phono3py 4.13 and FourPhonon 1.3, with our own scripts for the force constants", "known_error": "In our test of r²SCAN near 300 K on 44 crystals that are bonded in three dimensions, it lay typically 13% above single crystals' measured values and 50% above polycrystals', and one in ten was off by a factor of 2."}, "notes": ["The conductivity is a mean over directions, for the perfect lattice as it is at 0 K, whether or not that survives to this temperature.", "The force constants were fitted to the forces in 32 randomly displaced supercells, with Born charges found by perturbation theory with r²SCAN.", "The strongest bonds set the cubic forces' share, which says little of a loosely held atom.", "The carriers' medians are weighted by the heat that each mode carries, and that of the free path needn't be the product of the other two. These medians follow whichever modes still carry the heat, so more scattering can raise them.", "Branches are counted from the lowest at each wavevector.", "The phonons' mesh has 343 wavevectors, and a listed mode's share of the heat is that of all its equivalent wavevectors together. The modes nearest Γ also stand for the longer waves that the mesh misses, so their shares, and those of the lowest frequencies, depend on the mesh.", "Tunnelling between branches is in the conductivity, and is left out of the shares of the heat and of the medians.", "The crystal is taken as perfectly ordered, and any mixing of its elements on one kind of site, as in a solid solution, would usually lower the conductivity, and greatly if their masses differ widely.", "Wavevectors q are in the reciprocal axes of the conventional cell.", "The remaining notes are on the crystal's structure and ground state.", "The gap of an oxide of Zn, Cd, In or tetravalent Sn in r²SCAN is often half the real one."], "values": {"conductivity_W_per_m_K": 12, "isotopically_pure_conductivity_W_per_m_K": 12, "conductivity_in_100_nm_grains_W_per_m_K": 5.3, "frequency_below_which_heat_is_carried_in_100_nm_grains_cm-1": {"50%": 89, "90%": 263}, "percent_of_heat_by_the_lowest_three_branches_in_100_nm_grains": 55, "lattice_thermal_diffusivity_mm2_per_s": 4.4, "isochoric_heat_capacity_MJ_per_m3_K": 2.75, "heat_carriers": {"median_free_path_nm": 180, "median_speed_km_per_s": 3.6, "median_lifetime_ps": 29, "percent_of_heat_capacity_that_carries_half_the_heat": 0.32}, "frequency_below_which_heat_is_carried_cm-1": {"50%": 55, "90%": 167}, "percent_of_heat_by_frequency_cm-1": {"0 to 50": 36, "50 to 75": 35, "75 to 100": 7, "100 to 125": 7, "125 to 150": 3, "150 to 175": 2, "175 to 200": 2, "200 to 225": 1, "225 to 250": 2, "over 250": 5}, "percent_of_heat_by_branch": {"1": 26, "2": 34, "3": 19, "4": 0, "5": 0, "6": 5, "7 to 66": 16}, "modes_that_carry_the_most_heat": [{"branch": 2, "at": "q = (1/7, 1/7, 1/7)", "equivalent_wavevectors": 8, "frequency_cm-1": 31, "speed_km_per_s": 3.7, "lifetime_ps": 170, "percent_of_heat": 14.2}, {"branch": 1, "at": "q = (1/7, 1/7, 1/7)", "equivalent_wavevectors": 8, "frequency_cm-1": 31, "speed_km_per_s": 3.7, "lifetime_ps": 170, "percent_of_heat": 14.2}, {"branch": 3, "at": "q = (2/7, 0, 0)", "equivalent_wavevectors": 6, "frequency_cm-1": 66, "speed_km_per_s": 6.6, "lifetime_ps": 45, "percent_of_heat": 8.4}, {"branch": 3, "at": "q = (1/7, 1/7, 1/7)", "equivalent_wavevectors": 8, "frequency_cm-1": 55, "speed_km_per_s": 6.5, "lifetime_ps": 28, "percent_of_heat": 7.3}, {"branch": 2, "at": "q = (2/7, 2/7, 0)", "equivalent_wavevectors": 12, "frequency_cm-1": 51, "speed_km_per_s": 3.5, "lifetime_ps": 82, "percent_of_heat": 7.2}, {"branch": 6, "at": "q = (3/7, 1/7, 1/7)", "equivalent_wavevectors": 24, "frequency_cm-1": 103, "speed_km_per_s": 5.5, "lifetime_ps": 10, "percent_of_heat": 3.9}, {"branch": 3, "at": "q = (2/7, 2/7, 0)", "equivalent_wavevectors": 12, "frequency_cm-1": 89, "speed_km_per_s": 6.0, "lifetime_ps": 13, "percent_of_heat": 3.2}, {"branch": 1, "at": "q = (2/7, 0, 0)", "equivalent_wavevectors": 6, "frequency_cm-1": 34, "speed_km_per_s": 3.4, "lifetime_ps": 58, "percent_of_heat": 3.0}], "heat_capacity_weighted_anharmonic_linewidth_percent_of_frequency": 1.6, "cubic_forces_at_classical_thermal_displacements_percent_of_harmonic": 12, "four_phonon_percent_of_heat_carrying_phonons_scattering": 6, "tunnelling_percent_of_conductivity": 5}, "structure": {"origin_choice": 2, "cell": {"a": 9.943}, "sites": [["Pd", "16c", 0, 0, 0], ["In", "16d", 0.5, 0.5, 0.5], ["O", "8b", 0.375, 0.375, 0.375], ["O", "48f", 0.3413, 0.125, 0.125]], "relaxed_in": "r²SCAN", "starting_structure": "a calculated one from the Alexandria database"}, "ground_state": {"method": "r²SCAN", "program": "dft", "energy_above_hull_meV_per_atom": 0, "magnetic_order": "none"}, "notes_on_the_results": {"notes": ["The conductivity would be 7% higher without four-phonon scattering, and unchanged in the relaxation-time approximation.", "Our own correction for the longest sound waves, which phono3py's mesh samples poorly, gives 22% of the conductivity.", "The grains' walls are taken to scatter every phonon. The conductivity in grains includes 0.55 W/(m K) of tunnelling, which was calculated again with the walls' scattering added to the modes' widths.", "Tunnelling isn't calculated again for the mean values without four-phonon scattering and with one isotope of each element, but is held at 0.56 W/(m K).", "By the fitted force constants, the lowest optical mode at Γ is 95 cm⁻¹, with 99% of its kinetic energy on In; and the lowest mode of the waves that double the cell, at L, is 87 cm⁻¹, moving the atoms mostly across the wavevector, with 82% of its kinetic energy on In. A mode can be low because its atoms are heavy, so these shares needn't show which atom is held most loosely.", "A separate calculation of its harmonic spectrum, by frozen waves, found no imaginary mode at its own wavevectors."]}, "run_times": {"this_property": ["Drawing of randomly displaced supercells: 1 s on 4 vCPUs (AMD EPYC).", "r²SCAN single point, 24 runs: from 9 s (110 atoms, 2 k-points) to 27 s (110 atoms, 2×2×2 k-mesh) on 16 vCPUs (AMD EPYC), summing to 5.6 min.", "r²SCAN single point, 12 runs: from 20 s to 22 s (both of those: 66 atoms, 4 k-points) on 4 vCPUs (AMD EPYC), summing to 4.3 min.", "r²SCAN DFPT permittivity and Born charges with their ground state (22 atoms, 4×4×4 k-mesh, further k-points of its own for the field's response): 15 s on 16 vCPUs (AMD EPYC).", "phono3py and FourPhonon, phonon Boltzmann transport with three-phonon scattering and randomly sampled four-phonon processes, after a fit of force constants to given forces (22 atoms, 343 three-phonon q-points): 1.9 min on 16 vCPUs (Intel Xeon).", "Together these used 2.3 vCPU-hours."]}}